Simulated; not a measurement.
{"formula": "C16H11AgN4O3", "space_group": "P-1", "property": "refractive index and optical absorption", "method": {"name": "r²SCAN+rVV10 by independent particles, moved to HSE06's gap, without excitons, local fields, phonons or spin–orbit coupling", "program": "dft", "known_error": "In our tests on 54 crystals with direct gaps over 1.2 eV, it missed the refractive index measured below the gap by 3% on average, while Abbe numbers were about a quarter too high, and absorption near the edge was often only half the measured."}, "notes": ["Local fields would lower the index and the absorption most for light polarised perpendicular to its chains.", "The onsets share the error of HSE06's gap. In our tests on 80 compounds of Cu or Ag, HSE06 missed the measured gap by 0.35 eV on average, and was usually too narrow.", "Coordinates of k are in the reciprocal axes of the conventional cell.", "The remaining notes are on the crystal's structure and ground state.", "r²SCAN+rVV10 puts Cu's and Ag's filled d levels too high, so such a compound's gap is typically 0.6 to 1.1 eV too narrow, and can close."], "values": {"refractive_index_at_long_wavelengths": 1.96, "electronic_permittivity": 3.84, "refractive_index_at_589_nm": 2.11, "refractive_index_at_589_nm_by_polarisation": {"at 22° from a": 1.6, "nearly perpendicular to the ac plane": 1.83, "at 22° from c": 2.72}, "birefringence_at_long_wavelengths": 0.876, "birefringence_at_589_nm": 1.117, "abbe_number": null, "onset_of_direct_absorption_at_1_per_μm_eV": 2.42, "onset_above_band_gap_eV": 0.01, "onset_of_direct_absorption_at_10_per_μm_eV": 3.44, "direct_absorption_at_589_nm_per_μm": 0, "efficiency_of_an_ideal_solar_cell_0.5_μm_thick_by_direct_absorption_percent": 10.3}, "structure": {"cell": {"a": 7.199, "b": 7.305, "c": 14.756, "alpha": 76.96, "beta": 90.22, "gamma": 80.22}, "sites": [["Ag", "2i", 0.1475, 0.1024, 0.0514], ["C", "2i", -0.0051, 0.083, 0.7601], ["C", "2i", 0.05, 0.7544, 0.7881], ["C", "2i", 0.0717, 0.0991, 0.6735], ["C", "2i", 0.1271, 0.7565, 0.7024], ["C", "2i", 0.139, 0.9331, 0.6426], ["C", "2i", 0.2162, 0.9411, 0.5545], ["C", "2i", 0.2768, 0.4504, 0.4846], ["C", "2i", 0.2841, 0.9391, 0.4791], ["C", "2i", 0.2923, 0.4268, 0.3903], ["C", "2i", 0.3459, 0.2497, 0.874], ["C", "2i", 0.3579, 0.934, 0.3961], ["C", "2i", 0.3793, 0.9212, 0.9089], ["C", "2i", 0.433, 0.2522, 0.7907], ["C", "2i", 0.4238, 0.9274, 0.3207], ["C", "2i", 0.4726, 0.9093, 0.8282], ["C", "2i", 0.4952, 0.0785, 0.7654], ["O", "2i", 0.1207, 0.7225, 0.0723], ["O", "2i", 0.2711, 0.4945, 0.1815], ["O", "2i", 0.263, 0.4596, 0.0388], ["N", "2i", 0.0164, 0.0861, 0.1832], ["N", "2i", 0.2194, 0.5576, 0.0974], ["N", "2i", 0.2637, 0.4696, 0.56], ["N", "2i", 0.3144, 0.0878, 0.9314], ["H", "2i", 0.0406, 0.6209, 0.8363], ["H", "2i", 0.0596, 0.7924, 0.2132], ["H", "2i", 0.0812, 0.2381, 0.6305], ["H", "2i", 0.1766, 0.6251, 0.6808], ["H", "2i", 0.1851, 0.3486, 0.3739], ["H", "2i", 0.2989, 0.38, 0.8971], ["H", "2i", 0.4314, 0.3471, 0.3822], ["H", "2i", 0.3535, 0.7932, 0.9571], ["H", "2i", 0.2729, 0.5654, 0.3414], ["H", "2i", 0.4523, 0.3859, 0.7459], ["H", "2i", 0.4727, 0.2289, 0.1856]], "relaxed_in": "r²SCAN+rVV10", "starting_structure": "a measured one from the Crystallography Open Database"}, "ground_state": {"method": "r²SCAN+rVV10", "program": "dft", "energy_above_hull_meV_per_atom": 468, "magnetic_order": "none"}, "notes_on_the_results": {"notes": ["Every transition is moved up by 1.04 eV, which makes the least direct gap 2.42 eV, as in HSE06. That is also its band gap, to within 0.02 eV.", "The transition across r²SCAN+rVV10's least direct gap, at a point near k = (0.2, 0.09, 0.31), is weak: its Kane energy 2|p|²/m is 0.01 eV, as a mean over polarisations. The first transition at that point whose mean Kane energy is 1 eV or more lies 1.27 eV higher.", "Some polarisation reaches 1 per μm at 2.42 eV, and at 3.68 eV all of them do, a spread of 1.26 eV. The first polarisation lies at 34° from c and the last at 28° from b, 67° apart. In between, the strongest absorption falls back to 0.05 per μm, at 2.62 eV.", "Up to 9 eV, the mean ε₂, smoothed by 0.1 eV, has 5 peaks, of which the lowest in energy and the most prominent are 0.46 at 2.8 eV, 10 at 3.7 eV, 1.3 at 4.7 eV and 5.2 at 5.8 eV.", "The mean index rises by 0.1138 from 656 to 486 nm, for an Abbe number of 9.7, which doesn't count, since the crystal absorbs at or near those wavelengths.", "Sunlight (AM1.5G) offers 7.4 mA/cm² above the band gap of 2.41 eV, of which a film 500 nm thick on a mirror, with no reflection at its front, absorbs 5.3. With only the radiative loss of a perfect absorber with that gap, a film's efficiency would be 10.3%.", "The remaining notes are on the crystal's structure and ground state.", "Its volume ends 9% smaller than in the measured structure from which it began. The calculation leaves out thermal and zero-point expansion."]}, "run_times": {"this_property": ["HSE06 single point with band energies (70 atoms, 12 k-points, bands at 9 k-points): 52 s on 32 vCPUs (AMD EPYC).", "r²SCAN+rVV10 single point with independent-particle optics (70 atoms, 24 k-points, 307 bands, k·p interpolation between the k-points): 71 s on 16 vCPUs (AMD EPYC).", "r²SCAN+rVV10 single point with independent-particle optics (70 atoms, 24 k-points, 1 k-point for the optics, 85 empty bands): 49 s on 16 vCPUs (AMD EPYC).", "Together these used 60 vCPU-minutes."]}}